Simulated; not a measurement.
{"formula": "Cu6OF11", "space_group": "P1", "property": "electric field gradients and quadrupole couplings", "method": {"name": "r²SCAN", "program": "dft", "known_error": "In our tests on 74 crystals, none a known magnet or with a U, 83 quadrupole couplings lay typically 10% from the measured ones, but small ones can be far off, and in four salts with nearly degenerate d orbitals Fe's Mössbauer splittings were mostly 1.6 to 3 times too large."}, "notes": ["The gradients are for atoms at rest. Vzz is the tensor's principal value of largest size. A coupling is the size of eQVzz/h, for the isotope's tabulated quadrupole moment Q (Stone, IAEA, INDC(NDS)-0833, 2021). A site's number counts its element's sites in the structure's order.", "The gradients are those of the magnetic state, whose order, uneven filling of the orbitals or slight distortion can give a site a gradient or an asymmetry that the structure's symmetry forbids. Where it makes a site's atoms differ, the largest is given. An NQR line leaves out the hyperfine field of that order, which would split it.", "The remaining notes are on the crystal's structure and ground state.", "r²SCAN can choose the wrong magnetic order, or give one to a crystal that really has none."], "caution": "Some of these results are doubtful; see the notes after them.", "values": {"sites": {"Cu1": {"Vzz_1e21_V_per_m2": -20.8, "asymmetry": 0.04, "Vzz_axis": "at 89° to its shortest bond (to F)", "isotope": "63Cu", "quadrupole_coupling_size_MHz": 111, "highest_NQR_line_MHz": 55.4}, "Cu2": {"Vzz_1e21_V_per_m2": -2.23, "asymmetry": 0.81, "Vzz_axis": "at 78° to its shortest bond (to O)", "isotope": "63Cu", "quadrupole_coupling_size_MHz": 11.9, "highest_NQR_line_MHz": 6.54}, "Cu3": {"Vzz_1e21_V_per_m2": -13.6, "asymmetry": 0.49, "Vzz_axis": "at 83° to its shortest bond (to O)", "isotope": "63Cu", "quadrupole_coupling_size_MHz": 72.4, "highest_NQR_line_MHz": 37.6}, "Cu4": {"Vzz_1e21_V_per_m2": -20.7, "asymmetry": 0.04, "Vzz_axis": "at 89° to its shortest bond (to F)", "isotope": "63Cu", "quadrupole_coupling_size_MHz": 110, "highest_NQR_line_MHz": 55.2}, "Cu5": {"Vzz_1e21_V_per_m2": -20.0, "asymmetry": 0.01, "Vzz_axis": "at 88° to its shortest bond (to F)", "isotope": "63Cu", "quadrupole_coupling_size_MHz": 107, "highest_NQR_line_MHz": 53.3}, "Cu6": {"Vzz_1e21_V_per_m2": -20.8, "asymmetry": 0.04, "Vzz_axis": "at 89° to its shortest bond (to F)", "isotope": "63Cu", "quadrupole_coupling_size_MHz": 111, "highest_NQR_line_MHz": 55.4}, "O": {"Vzz_1e21_V_per_m2": -14.5, "asymmetry": 0.64, "isotope": "17O", "quadrupole_coupling_size_MHz": 8.98, "highest_NQR_line_MHz": 2.52}, "F1": {"Vzz_1e21_V_per_m2": 13.9, "asymmetry": 0.63}, "F2": {"Vzz_1e21_V_per_m2": 11.8, "asymmetry": 0.78}, "F3": {"Vzz_1e21_V_per_m2": 12.0, "asymmetry": 0.77}, "F4": {"Vzz_1e21_V_per_m2": 11.4, "asymmetry": 0.83}, "F5": {"Vzz_1e21_V_per_m2": 11.8, "asymmetry": 0.78}, "F6": {"Vzz_1e21_V_per_m2": -11.3, "asymmetry": 0.77}, "F7": {"Vzz_1e21_V_per_m2": 11.9, "asymmetry": 0.78}, "F8": {"Vzz_1e21_V_per_m2": 11.9, "asymmetry": 0.79}, "F9": {"Vzz_1e21_V_per_m2": 11.7, "asymmetry": 0.84}, "F10": {"Vzz_1e21_V_per_m2": 11.9, "asymmetry": 0.77}, "F11": {"Vzz_1e21_V_per_m2": 12.0, "asymmetry": 0.81}}}, "structure": {"cell": {"a": 3.2, "b": 4.571, "c": 13.791, "alpha": 88.78, "beta": 89.32, "gamma": 84.12}, "sites": [["Cu", "1a", 0, 0, 0], ["Cu", "1a", 0.0083, 0.0267, 0.6598], ["Cu", "1a", 0.4614, 0.4699, 0.5067], ["Cu", "1a", 0.4932, 0.4896, 0.1688], ["Cu", "1a", 0.5101, 0.5096, 0.8312], ["Cu", "1a", 0.9861, 0.9791, 0.3376], ["O", "1a", 0.4981, 0.2209, 0.6119], ["F", "1a", 0.0144, 0.7207, 0.568], ["F", "1a", 0.0328, 0.7004, 0.2357], ["F", "1a", 0.0506, 0.722, 0.898], ["F", "1a", 0.4416, 0.7569, 0.4033], ["F", "1a", 0.4544, 0.7809, 0.0671], ["F", "1a", 0.4876, 0.8046, 0.7309], ["F", "1a", 0.5318, 0.1977, 0.2702], ["F", "1a", 0.5442, 0.2195, 0.9334], ["F", "1a", 0.9333, 0.2601, 0.4388], ["F", "1a", 0.9527, 0.2787, 0.1016], ["F", "1a", 0.9715, 0.2951, 0.7677]], "relaxed_in": "r²SCAN", "starting_structure": "a calculated one from the Materials Project"}, "ground_state": {"method": "r²SCAN", "program": "dft", "energy_above_hull_meV_per_atom": 39, "magnetic_order": "antiferromagnetic"}, "notes_on_the_results": {"notes": ["By Löwdin's projections, Cu1's d orbitals hold 9.18 electrons, and dxy + dx²−y² − (dxz + dyz)/2 − dz² is −0.72, with z along the axis of Vzz; Cu4's d orbitals hold 9.18 electrons, and dxy + dx²−y² − (dxz + dyz)/2 − dz² is −0.72, with z along the axis of Vzz; Cu6's d orbitals hold 9.18 electrons, and dxy + dx²−y² − (dxz + dyz)/2 − dz² is −0.72, with z along the axis of Vzz. These counts move charge from anions to cations, so they compare only between sites with like neighbours, and to about 0.03 electron. A positive imbalance makes Vzz more positive, but uneven p orbitals, which aren't counted, often outweigh it.", "Where the asymmetry is near 1, Vzz's sign and axis say little.", "The remaining notes are on the crystal's structure and ground state.", "Without a U, the gap in r²SCAN of a compound with moments on an open d shell can be several times too narrow."]}, "run_times": {"this_property": ["r²SCAN single point with electric field gradients (36 atoms, 112 k-points, spin-polarised): 4.6 min on 16 vCPUs (AMD EPYC).", "r²SCAN single point (36 atoms, 112 k-points, spin-polarised): 8.3 min on 16 vCPUs (AMD EPYC).", "Together these used 3.5 vCPU-hours."]}}